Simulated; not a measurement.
{"formula": "Sr4V3O10", "space_group": "Immm", "property": "relaxed structure and formation energy", "method": {"name": "r²SCAN+U (U = 1 eV on V)", "program": "dft", "known_error": "On oxides and halides with a U in our tests, it missed measured formation enthalpies by 0.03 eV per atom and volumes by 1% on average. Its competing phases and elements may have used one too. Put on one zero, their energies agreed within 0.13 meV per atom in nine of ten, but about one magnetic run in fifty ended in another state."}, "notes": ["A learned potential took the relaxation's first steps, and DFT finished it. No distortion of lower symmetry was looked for, except any that an order of spins or orbitals brings, so the crystal may be unstable against one.", "The hull is built from a list of measured and predicted phases of these elements, in the same method. Most of those were relaxed by a learned potential and then loosely by DFT, which in a few left the potential's cell as it was.", "The energies of the metals with a U, and of O₂, F₂ and Cl₂, each have a shift that is fitted to measured formation enthalpies.", "The states at the Fermi level are averaged over about 0.1 eV.", "A label such as Sr1 counts that element's sites, in the structure's order.", "The formation energy is relative to fcc Sr (ferromagnetic in r²SCAN+U, unlike the real metal; the moments lower it by about 8 meV per atom), V's fitted energy and O₂'s fitted energy.", "Our list of phases has no other structure of this formula, so none was compared.", "r²SCAN+U can choose the wrong magnetic order, or give one to a crystal that really has none.", "A U can give moments to a compound with one d electron that really has none, as it does the metal SrVO₃, and VO₂, whose ions really pair.", "With a U, an order of the d orbitals can distort a crystal far more than it really does."], "caution": "Some of these results are doubtful; see the notes after them.", "values": {"formation_energy_eV_per_atom": -2.972, "energy_above_hull_meV_per_atom": 10, "band_gap_eV": 0.0, "states_at_fermi_level_per_eV_per_atom": 0.13, "unenhanced_sommerfeld_coefficient_mJ_per_K2_per_mol_of_atoms": 0.32, "density_g_per_cm3": 5.31, "volume_Å3_per_atom": 12.19, "magnetic_order": "antiferromagnetic", "kind_of_order_is_decided_in_this_method": false, "net_moment_μB_per_formula_unit": 0.0, "dimensions_of_bonding": 3, "is_polar": false, "nearest_neighbours_Å": {"V–O": 1.86, "Sr–O": 2.51}, "neighbours": {"Sr1": "9 O at 2.51 to 2.74 Å", "Sr2": "12 O (4 at 2.72, 2 at 2.73 and 6 at 2.74 Å) [SrO₁₂ cuboctahedron]", "V1": "6 O (2 at 1.92, 2 at 1.95 and 2 at 1.98 Å) [VO₆ octahedron]", "V2": "6 O at 1.86 to 1.95 Å [VO₆ octahedron]", "O1, O2, O3, O5 and O6": "2 V at 1.86 to 1.98 Å (180° apart) and 4 Sr at 2.58 to 2.74 Å", "O4": "1 V at 1.91 Å and 5 Sr (1 at 2.51 and 4 at 2.74 Å)"}, "shortest_distances_of_other_pairs_Å": {"Sr–V": 3.23, "Sr–Sr": 3.65, "V–V": 3.84}, "lowest_mixture_of_other_formulas": [{"formula": "Sr16V12O39", "space_group": "P1", "share_of_atoms": 0.788, "formation_energy_eV_per_atom": -2.97, "structure_is_from": "the Materials Project"}, {"formula": "Sr3V2O8", "space_group": "R-3m", "share_of_atoms": 0.191, "formation_energy_eV_per_atom": -3.057, "structure_is_from": "the Materials Project"}, {"formula": "SrV2O4", "space_group": "Pmmn", "share_of_atoms": 0.021, "formation_energy_eV_per_atom": -2.745, "structure_is_by_analogy": true}], "energy_above_that_mixture_meV_per_atom": 10}, "structure": {"cell": {"a": 3.845, "b": 3.898, "c": 27.657}, "sites": [["Sr", "4i", 0, 0, 0.2988], ["Sr", "4i", 0, 0, 0.4307], ["V", "2a", 0, 0, 0], ["V", "4i", 0, 0, 0.1389], ["O", "2b", 0, 0.5, 0.5], ["O", "2d", 0.5, 0, 0.5], ["O", "4i", 0, 0, 0.0718], ["O", "4i", 0, 0, 0.2078], ["O", "4j", 0.5, 0, 0.1389], ["O", "4j", 0.5, 0, 0.3609]], "relaxed_in": "r²SCAN+U (U = 1 eV on V)", "before_relaxation": {"source": "a calculated one from the Materials Project", "space_group": "I4/mmm", "cell": {"a": 3.899, "c": 28.198}, "sites": [["Sr", "4e", 0, 0, 0.2975], ["Sr", "4e", 0, 0, 0.4315], ["V", "2a", 0, 0, 0], ["V", "4e", 0, 0, 0.1392], ["O", "4c", 0, 0.5, 0], ["O", "4e", 0, 0, 0.0687], ["O", "4e", 0, 0, 0.2091], ["O", "8g", 0, 0.5, 0.1384]]}}, "notes_on_the_results": {"notes": ["The crystal's structure is within 0.1 Å of space group I4/mmm.", "The crystal's relaxation began in space group I4/mmm with 17 atoms in the primitive cell, and didn't keep that symmetry.", "The magnetic order is undecided, since the states that were compared may fill their orbitals differently.", "Occupations of the d shells' natural orbitals, out of 1 for each spin, with U = 1 eV on V: V1, majority 0.92, 0.54, 0.32, 0.27, 0.24 and minority 0.28, 0.25, 0.17, 0.15, 0.14; V2, majority 0.82, 0.36, 0.30 × 2, 0.28 and minority 0.32, 0.29, 0.21, 0.20, 0.17.", "The electrons with a U may settle in several states, and this is the lowest that a search found in this cell. The orbitals with a U have less symmetry than the starting structure, and the atoms were free to follow.", "The crystal comes out as a metal with its U, which suits insulators: a U favours moments, and an order of charges or orbitals that would open a gap can be missed."]}, "run_times": {"relaxation_and_ground_state": ["r²SCAN+U single point, 4 runs (17 atoms, spin-polarised): from 26 s to 1.9 min (both of those: 49 k-points) on 4 vCPUs, summing to 4.1 min.", "r²SCAN+U search for the lowest filling of the orbitals, 2 runs (spin-polarised, light settings): 41 s (34 atoms, 10 k-points) and 2.3 min (17 atoms, 25 k-points) on 4 vCPUs (AMD EPYC).", "r²SCAN+U single point, 10 runs: from 9 s (17 atoms, 144 k-points, light settings) to 3.0 min (34 atoms, 100 k-points, spin-polarised, light settings) on 4 vCPUs, summing to 7.7 min.", "r²SCAN+U single point, 6 runs (34 atoms, spin-polarised): from 17 s (72 k-points, light settings) to 72 s (225 k-points) on 16 vCPUs (AMD EPYC), summing to 3.3 min.", "r²SCAN+U relaxation (17 atoms, 200 k-points, spin-polarised, 8 steps): 92 s on 16 vCPUs (AMD EPYC).", "r²SCAN+U relaxation (17 atoms, 200 k-points, spin-polarised, 4 steps): 5.8 min on 4 vCPUs (Intel Xeon 6975P-C).", "r²SCAN+U relaxation (17 atoms, 484 k-points, spin-polarised, 5 steps): 75 s on 4 vCPUs (AMD EPYC 9R45).", "r²SCAN+U relaxation (34 atoms, 96 k-points, spin-polarised, 8 steps): 8 s on one H100 GPU.", "r²SCAN+U single point with band energies (34 atoms, 225 k-points, bands at 172 k-points, spin-polarised): 6 s on one H100 GPU.", "Together these used 2.7 vCPU-hours and 14 s of an H100."]}}